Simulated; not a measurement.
{"formula": "C11H11BrN2O2S", "space_group": "P-1", "property": "spin–orbit splittings at the band edges", "method": {"name": "r²SCAN with spin–orbit coupling", "program": "dft", "known_error": "In our tests on 11 semiconductors with no atom heavier than tellurium, r²SCAN's split-off energies were typically 5% under the measured ones (in Carrier and Wei, arXiv:cond-mat/0403409), while its gaps are usually too narrow, and its spin splittings have had only one test against measurement (Sakano et al., arXiv:1205.3005)."}, "notes": ["The bands, and so the gap, were made self-consistent with spin–orbit coupling, with no atom moved.", "The crystal has an inversion, which with time reversal keeps every level twofold, so no band's spins are split.", "Coordinates of k are in the reciprocal axes of the conventional cell.", "The remaining notes are on the crystal's structure and ground state.", "In a crystal of molecules, the gap in r²SCAN+rVV10 was typically 35 to 45% narrower than by G₀W₀ in our tests."], "values": {"r²SCAN_gap_without_the_coupling_eV": 3.06, "r²SCAN_gap_with_the_coupling_eV": 3.06, "valence_top_at": "zone-boundary point k = (0, 0, 0.5)", "conduction_bottom_at": "zone-boundary point k = (0, 0, 0.5)", "valence_spin_splitting_meV": 0, "valence_spin_splitting_coefficient_α_eV_Å": 0, "conduction_spin_splitting_meV": 0, "conduction_spin_splitting_coefficient_α_eV_Å": 0}, "structure": {"cell": {"a": 7.361, "b": 7.947, "c": 10.526, "alpha": 86.7, "beta": 78.12, "gamma": 86.22}, "sites": [["C", "2i", 0.0054, 0.1699, 0.2265], ["C", "2i", 0.1363, 0.1286, 0.1192], ["C", "2i", 0.1606, 0.7164, 0.7697], ["C", "2i", 0.1899, 0.9917, 0.3225], ["C", "2i", 0.2004, 0.5884, 0.6796], ["C", "2i", 0.2229, 0.5664, 0.1931], ["C", "2i", 0.2821, 0.7366, 0.8518], ["C", "2i", 0.2798, 0.3109, 0.5171], ["C", "2i", 0.3572, 0.4809, 0.6751], ["C", "2i", 0.4431, 0.6322, 0.8451], ["C", "2i", 0.481, 0.5044, 0.7578], ["H", "2i", 0.1067, 0.655, 0.2278], ["H", "2i", 0.1066, 0.5743, 0.6147], ["H", "2i", 0.1495, 0.2706, 0.5783], ["H", "2i", 0.1596, 0.8969, 0.5064], ["H", "2i", 0.1827, 0.4369, 0.2176], ["H", "2i", 0.2535, 0.837, 0.9196], ["H", "2i", 0.252, 0.4191, 0.4536], ["H", "2i", 0.2659, 0.5843, 0.0879], ["H", "2i", 0.3503, 0.8081, 0.3973], ["H", "2i", 0.3471, 0.2068, 0.4592], ["H", "2i", 0.4619, 0.3486, 0.0917], ["O", "2i", 0.3666, 0.6035, 0.2579], ["O", "2i", 0.4071, 0.3505, 0.5949], ["N", "2i", 0.0388, 0.0932, 0.3409], ["N", "2i", 0.2517, 0.9027, 0.4187], ["S", "2i", 0.3073, 0.9865, 0.1598], ["Br", "2i", 0.1652, 0.224, 0.9497]], "relaxed_in": "r²SCAN+rVV10", "starting_structure": "a measured one from the Crystallography Open Database"}, "ground_state": {"method": "r²SCAN+rVV10", "program": "dft", "energy_above_hull_meV_per_atom": 298, "magnetic_order": "none"}, "notes_on_the_results": {"notes": ["Without the coupling, neither edge is a threefold level that lies clear of the other bands, so no split-off energy is given."]}, "run_times": {"this_property": ["r²SCAN single point, 2 runs (56 atoms): 16 s (18 k-points) and 36 s (72 k-points) on 16 vCPUs (Intel Xeon).", "r²SCAN single point with band energies, 2 runs (56 atoms, 18 k-points): 19 s (bands at 24 k-points) and 44 s (bands at 81 k-points) on 16 vCPUs (Intel Xeon).", "r²SCAN+SOC single point with band energies (56 atoms, 18 k-points, with a search for the band edges over many further k-points): 59 s on 16 vCPUs (Intel Xeon).", "Together these used 46 vCPU-minutes."]}}